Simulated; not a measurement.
{"formula": "C6H7N3O3", "space_group": "P2_12_12_1", "property": "point defect", "of": {"defect": "F on O's site", "site": ["O", "4a", 0.0514, 0.6227, 0.4423]}, "method": {"name": "r²SCAN+rVV10 supercell at one k-point, searched from several starting structures in PBEsol, corrected for its size, and set against HSE06's band edges", "program": "VASP 6.6.1, with our DFT code for the band edges and the permittivity, and pydefect 0.10.1 for the correction"}, "notes": ["Only the nearest neighbours are listed, so longer bonds may be left out.", "The remaining notes are on the crystal's structure and ground state.", "In a crystal of molecules, the gap in r²SCAN+rVV10 was typically 35 to 45% narrower than by G₀W₀ in our tests."], "caution": "Some of these results are doubtful; see the notes after them.", "values": {"stable_charges": null, "transition_levels": null, "formation_energy_with_fermi_level_at_valence_band_top_eV": null, "formation_energy_with_fermi_level_in_mid_gap_eV": null}, "structure": {"cell": {"a": 5.675, "b": 7.044, "c": 17.011}, "sites": [["C", "4a", 0.0541, 0.0091, 0.1188], ["C", "4a", 0.0587, 0.1445, 0.1883], ["C", "4a", 0.0552, 0.8134, 0.4147], ["C", "4a", 0.14, 0.228, 0.808], ["C", "4a", 0.1767, 0.6575, 0.27], ["C", "4a", 0.1949, 0.1344, 0.8857], ["H", "4a", -0.0033, 0.9101, 0.461], ["H", "4a", 0.008, 0.1571, 0.7724], ["H", "4a", 0.0538, 0.3836, 0.3714], ["H", "4a", 0.0653, 0.1743, 0.9301], ["H", "4a", 0.2024, 0.1196, 0.2293], ["H", "4a", 0.1777, 0.6366, 0.2069], ["H", "4a", 0.2326, 0.9691, 0.1015], ["O", "4a", 0.0514, 0.6227, 0.4423], ["O", "4a", 0.1055, 0.3219, 0.148], ["O", "4a", 0.1265, 0.4304, 0.8097], ["N", "4a", -0.0277, 0.2234, 0.5324], ["N", "4a", 0.1011, 0.8298, 0.9241], ["N", "4a", 0.1868, 0.9266, 0.8715]], "relaxed_in": "r²SCAN+rVV10", "starting_structure": "a measured one from the Crystallography Open Database"}, "ground_state": {"method": "r²SCAN+rVV10", "program": "our DFT code", "energy_above_hull_meV_per_atom": 459, "magnetic_order": "none"}, "notes_on_the_results": {"notes": ["Charges from +1 to −1 were calculated, in a supercell of 152 atoms whose images lie 9.0 Å apart. There, at one mean-value k-point, away from Γ, VASP relaxed 14 defect structures with PBEsol, and then, with r²SCAN+rVV10, the best at each charge that the defect held. A relaxation stops, often at its first step in the second functional, once it is predicted to gain under 4 meV more in the first or 8 meV in the second, and that gain is counted. One that runs out of steps may have up to 50 meV left. The size correction (after Kumagai and Oba) uses a static permittivity taken as 2.8 to 3.1 by axis. In our DFT code's perturbation theory with r²SCAN a polar vibration is too near zero in frequency to fix the permittivity, and that vibration is taken as real and very soft. Of two sites it is on the one that is lowest at a charge of +1, by 0.32 eV in PBEsol. Its other charges were started only there, and on another site its levels may differ.", "The band edges are HSE06's, by our DFT code, 5.2 eV apart. Aligned by the mean electrostatic potential, HSE06's valence-band top lies 0.64 eV below r²SCAN+rVV10's, and its conduction-band bottom 0.54 eV above r²SCAN+rVV10's, whose gap is 4.04 eV with the supercell's settings. Unless it is said below, a deep level stays put while those edges move, so its depth changes by that edge's shift.", "The defect's levels aren't settled, since at a charge of +1 a run didn't finish or didn't settle.", "The study goes on without counting those runs of the defect, so none of the numbers below is settled. As the Fermi level rises through the gap, the defect's charge goes from +1 to 0, then −1. (+1/0) lies 1.52 eV above the valence-band top and 3.69 eV below the conduction-band bottom. (0/−1) lies 2.92 eV above the valence-band top and 2.29 eV below the conduction-band bottom.", "At a charge of +1, it has 1 C at 1.41 Å, where O had 2 C at 1.43 Å (of which 1 C is now 2.62 Å away), and lies 0.7 Å off the site. At a charge of 0, with one unpaired electron and 62% of the atoms' spin on one C, it has 1 C at 1.41 Å, where O had 2 C at 1.43 Å (of which 1 C is now 2.73 Å away), and lies 0.8 Å off the site, and one H atom has moved 0.7 Å away from the defect's site. At a charge of −1, it has 2 H at 1.72 to 1.83 Å, where O had 2 C at 1.43 Å (of which 2 C are now 2.76 to 2.82 Å away), and lies 1.5 Å off the site, and 3 H atoms have moved 0.7 to 0.8 Å off their sites.", "Formation energy, not settled: 2.00 eV with the Fermi level in mid-gap (0.48 eV at the valence-band top and −0.29 eV at the conduction-band bottom), with chemical potentials, counted from the elements at 0 K, of −3.36 eV for F and −2.23 eV for O, in equilibrium with elemental C, solid C₃H₃O₃N₃ from the Materials Project, solid NH₄CH₂O₂N from the Materials Project, solid NH₄F from the Materials Project and solid NH₄HCO₃ from the Materials Project. By these energies the crystal can't form from H₂, N₂ and O₂ at 1000 K and 1 bar (−0.71 eV for H, −1.03 eV for N and −1.10 eV for O), so, of the growths that its competing phases allow, the one that needs the least of those gases is taken, whether or not it is the best. Where the energy is below zero, the defect would form until it had moved the Fermi level. These energies put the crystal 458 meV per atom above its competing phases of other formulas, so it is taken as level with them, which narrows the chemical potentials' range or fixes them.", "At a charge of −1 the defect can capture a hole from the valence-band top, which frees 2.92 eV. Its luminescence isn't settled, since its levels aren't, so these numbers are only for information. The atoms then rearrange, by 11.5 amu^½ Å in mass-weighted distance, and give 1.66 eV to phonons, so the emission peaks at 1.27 eV. Of that relaxation, 0.06 eV is the correction for the cell's size, mostly for the ions' polarisation beyond it. The motion and its forces are only those within the cell. An atom moves by 1.5 Å or more, so that distance is too long if a like site lies nearer. By the forces that set off that motion, the phonons' mean energy is 25 meV, and so the Huang–Rhys factor is 67. That makes the band 0.48 eV wide at half its height in the cold, and 0.71 eV at 300 K. The two states' parabolas cross 0.24 eV up, which is the classical barrier to capture without light. Any error in HSE06's gap passes into these energies.", "At a charge of +1 at least one starting structure didn't settle, or rearranged the whole cell, and is left out. It didn't settle on every site, so a lower one may have been missed.", "The remaining notes are on the crystal's structure and ground state.", "The crystal's relaxation moved far from the starting structure.", "Its volume ends 8% smaller than in the measured structure from which it began. The calculation leaves out thermal and zero-point expansion."], "on_the_method": {"known_error": "Twenty donors' levels were 0.15 eV from measured ones on average, but the seven deeper than 0.1 eV were 0.4 off and the worst 1.4; formation energies were 0.5 eV off for Schottky and Frenkel pairs, nearly all in halides, and a like calculation of neutral oxygen vacancies was 0.8 eV off."}}, "run_times": {"this_property": ["Our DFT code, r²SCAN single point (76 atoms, 12 k-points): 41 s on 4 vCPUs (Intel Xeon).", "Our DFT code, r²SCAN single point (76 atoms, 64 k-points): 64 s on 16 vCPUs (Intel Xeon).", "Our DFT code, r²SCAN single point with band energies, 4 runs (76 atoms): from 15 s (12 k-points, bands at 6 k-points) to 32 s (12 k-points, bands at 17 k-points) on 16 vCPUs (Intel Xeon), summing to 92 s.", "Our DFT code, HSE06 single point with band energies (76 atoms, 8 k-points, bands at 1 k-point): 2.8 min on 16 vCPUs (Intel Xeon).", "Our DFT code, r²SCAN DFPT Γ-point phonons, permittivity and Born charges with their ground state (76 atoms, 12 k-points, further k-points of its own for the field's response): 4.0 min on 16 vCPUs (Intel Xeon).", "pydefect, finite-size charge corrections, 13 runs: 2 to 3 s each on 4 vCPUs, summing to 28 s.", "Its runs, timed or not, include those on the perfect crystal, and any on an element, but not those behind its hull of competing phases."]}}